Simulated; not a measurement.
{"series": "A film of tetragonal (P4mm) PbTiO₃ (001), 17 cation planes thick, ending in PbO, at −2% strain, between two like electrodes", "what_changes": "both electrodes", "about": "These values are gathered from the members' own records, and the series may have further members that aren't given here. A pair of members is compared in the methods that have both. The methods disagree on it if two put it in opposite orders, each by more than any stated margin, and it's otherwise too close to tell if one is within that margin. Signs are counted likewise. A percentage is null where the mean size is within the margin. Agreement between methods doesn't show that they're right.", "quantities": [{"quantity": "the electron barrier at the top electrode, with the polarisation pointing towards it, with HSE06's band edges, in eV", "methods_and_checks": ["Each is a shorted, periodic stack at 0 K, relaxed in r²SCAN+rVV10 in VASP from one domain, with interfaces that the learned potential PET-MAD proposed. The other methods are single points on that structure. The electrodes are strained onto the film, by amounts and in cells that can differ between members. An alloy is one ordered arrangement. A stack with an electrode of pure Fe, Co or Ni has collinear spin, and any other has no spin, even if it's magnetic. A barrier is the distance from the Fermi level to the film's band edge, extrapolated to its outermost cations along the straight line of the electrostatic potential at its middle's atoms, whose slope is the field. In a polar (001) fluorite that line is fitted with a tail from each face, which falls to 31% a plane, so its field is the one that the middle would have without the faces' distortions. The values with HSE06's edges are r²SCAN+rVV10's, moved by HSE06's shift of the edge in the film's bulk, so for one bulk their changes are r²SCAN+rVV10's own. These ideal interfaces miss our marks against measured ones, which are rough, oxidised and full of defects. Our 52 barriers with HSE06's edges are a mean of 0.6 eV (28%) off, counting three that we couldn't calculate as wholly wrong, and their changes between electrodes 0.47 eV (94%), with 71% of signs right. In GaN the Fermi level always came out too near the valence band, by up to 1.2 eV. In our own tests, HSE06 in the whole stack differed from its edges alone by a mean of 0.15 eV, and by up to 0.7 (25%). An electrode twice as thick moved two stacks' barriers by up to 0.07 eV (3%), and Quantum ESPRESSO matched VASP's PBEsol barriers to a mean of 0.01 eV (under 1%). Faces of nearly the same energy can have very different barriers, and the search can miss a lower one. Between HfO₂, Hf₀.₅Zr₀.₅O₂ and ZrO₂ on one electrode, beyond the usual shift between those films, 30% of the barriers differed by over 0.25 eV (14% of their mean), and the worst by 2.5 eV, which can reverse the change on switching. So such a difference may come from the face that was found, and not from the film or electrode."], "members": [{"member": "Pt(001)", "note": "Its cell has 14 Å², with an electrode strained by up to 3%.", "HSE06's edges on r²SCAN+rVV10's line-up": 1.45}, {"member": "RuO₂-ended SrRuO₃(001)", "note": "Its cell has 14 Å², with an electrode strained by up to 3%. It has doubts on the k-mesh and spin. "}]}, {"quantity": "the electron barrier at the top electrode, with the polarisation pointing towards it, in eV", "methods_and_checks": ["Each is a shorted, periodic stack at 0 K, relaxed in r²SCAN+rVV10 in VASP from one domain, with interfaces that the learned potential PET-MAD proposed. The other methods are single points on that structure. The electrodes are strained onto the film, by amounts and in cells that can differ between members. An alloy is one ordered arrangement. A stack with an electrode of pure Fe, Co or Ni has collinear spin, and any other has no spin, even if it's magnetic. A barrier is the distance from the Fermi level to the film's band edge, extrapolated to its outermost cations along the straight line of the electrostatic potential at its middle's atoms, whose slope is the field. In a polar (001) fluorite that line is fitted with a tail from each face, which falls to 31% a plane, so its field is the one that the middle would have without the faces' distortions. These ideal interfaces miss our marks against measured ones, which are rough, oxidised and full of defects. Our 52 barriers with HSE06's edges are a mean of 0.6 eV (28%) off, counting three that we couldn't calculate as wholly wrong, and their changes between electrodes 0.47 eV (94%), with 71% of signs right. In GaN the Fermi level always came out too near the valence band, by up to 1.2 eV. In our own tests, HSE06 in the whole stack differed from its edges alone by a mean of 0.15 eV, and by up to 0.7 (25%). An electrode twice as thick moved two stacks' barriers by up to 0.07 eV (3%), and Quantum ESPRESSO matched VASP's PBEsol barriers to a mean of 0.01 eV (under 1%). Faces of nearly the same energy can have very different barriers, and the search can miss a lower one. Between HfO₂, Hf₀.₅Zr₀.₅O₂ and ZrO₂ on one electrode, beyond the usual shift between those films, 30% of the barriers differed by over 0.25 eV (14% of their mean), and the worst by 2.5 eV, which can reverse the change on switching. So such a difference may come from the face that was found, and not from the film or electrode."], "members": [{"member": "Pt(001)", "note": "Its cell has 14 Å², with an electrode strained by up to 3%.", "r²SCAN+rVV10": 0.9, "PBEsol": 0.73, "LDA": 0.65, "RPBE": 0.73, "TASK": 1.05}, {"member": "RuO₂-ended SrRuO₃(001)", "note": "Its cell has 14 Å², with an electrode strained by up to 3%. It has doubts on the k-mesh and spin. ", "r²SCAN+rVV10": -0.29, "PBEsol": -0.31, "LDA": -0.32, "RPBE": -0.31, "TASK": -0.27}], "agreement": {"margin": 0.05, "all methods": {"on_each_member's_sign": {"agree": 2, "disagree": 0}, "on_each_pair's_order": {"disagree": 0}}, "PBEsol against r²SCAN+rVV10": {"on_each_member's_sign": {"agree": 2, "disagree": 0}, "on_each_pair's_order": {"disagree": 0}, "mean_difference": -0.095, "mean_absolute_difference_as_percent_of_the_mean_size": 16.0, "mean_absolute_difference_in_changes_between_members_as_percent_of_their_mean_size": 12.6}, "LDA against r²SCAN+rVV10": {"on_each_member's_sign": {"agree": 2, "disagree": 0}, "on_each_pair's_order": {"disagree": 0}, "mean_difference": -0.14, "mean_absolute_difference_as_percent_of_the_mean_size": 23.5, "mean_absolute_difference_in_changes_between_members_as_percent_of_their_mean_size": 18.5}, "RPBE against r²SCAN+rVV10": {"on_each_member's_sign": {"agree": 2, "disagree": 0}, "on_each_pair's_order": {"disagree": 0}, "mean_difference": -0.095, "mean_absolute_difference_as_percent_of_the_mean_size": 16.0, "mean_absolute_difference_in_changes_between_members_as_percent_of_their_mean_size": 12.6}, "TASK against r²SCAN+rVV10": {"on_each_member's_sign": {"agree": 2, "disagree": 0}, "on_each_pair's_order": {"disagree": 0}, "mean_difference": 0.085, "mean_absolute_difference_as_percent_of_the_mean_size": 14.3, "mean_absolute_difference_in_changes_between_members_as_percent_of_their_mean_size": 10.9}}}, {"quantity": "the electron barrier at the top electrode, with the polarisation pointing away from it, with HSE06's band edges, in eV", "methods_and_checks": ["Each is a shorted, periodic stack at 0 K, relaxed in r²SCAN+rVV10 in VASP from one domain, with interfaces that the learned potential PET-MAD proposed. The other methods are single points on that structure. The electrodes are strained onto the film, by amounts and in cells that can differ between members. An alloy is one ordered arrangement. A stack with an electrode of pure Fe, Co or Ni has collinear spin, and any other has no spin, even if it's magnetic. A barrier is the distance from the Fermi level to the film's band edge, extrapolated to its outermost cations along the straight line of the electrostatic potential at its middle's atoms, whose slope is the field. In a polar (001) fluorite that line is fitted with a tail from each face, which falls to 31% a plane, so its field is the one that the middle would have without the faces' distortions. The values with HSE06's edges are r²SCAN+rVV10's, moved by HSE06's shift of the edge in the film's bulk, so for one bulk their changes are r²SCAN+rVV10's own. These ideal interfaces miss our marks against measured ones, which are rough, oxidised and full of defects. Our 52 barriers with HSE06's edges are a mean of 0.6 eV (28%) off, counting three that we couldn't calculate as wholly wrong, and their changes between electrodes 0.47 eV (94%), with 71% of signs right. In GaN the Fermi level always came out too near the valence band, by up to 1.2 eV. In our own tests, HSE06 in the whole stack differed from its edges alone by a mean of 0.15 eV, and by up to 0.7 (25%). An electrode twice as thick moved two stacks' barriers by up to 0.07 eV (3%), and Quantum ESPRESSO matched VASP's PBEsol barriers to a mean of 0.01 eV (under 1%). Faces of nearly the same energy can have very different barriers, and the search can miss a lower one. Between HfO₂, Hf₀.₅Zr₀.₅O₂ and ZrO₂ on one electrode, beyond the usual shift between those films, 30% of the barriers differed by over 0.25 eV (14% of their mean), and the worst by 2.5 eV, which can reverse the change on switching. So such a difference may come from the face that was found, and not from the film or electrode."], "members": [{"member": "Pt(001)", "note": "Its cell has 14 Å², with an electrode strained by up to 3%.", "HSE06's edges on r²SCAN+rVV10's line-up": 2.11}, {"member": "RuO₂-ended SrRuO₃(001)", "note": "Its cell has 14 Å², with an electrode strained by up to 3%. It has doubts on the k-mesh and spin. ", "HSE06's edges on r²SCAN+rVV10's line-up": 2.11}]}, {"quantity": "the electron barrier at the top electrode, with the polarisation pointing away from it, in eV", "methods_and_checks": ["Each is a shorted, periodic stack at 0 K, relaxed in r²SCAN+rVV10 in VASP from one domain, with interfaces that the learned potential PET-MAD proposed. The other methods are single points on that structure. The electrodes are strained onto the film, by amounts and in cells that can differ between members. An alloy is one ordered arrangement. A stack with an electrode of pure Fe, Co or Ni has collinear spin, and any other has no spin, even if it's magnetic. A barrier is the distance from the Fermi level to the film's band edge, extrapolated to its outermost cations along the straight line of the electrostatic potential at its middle's atoms, whose slope is the field. In a polar (001) fluorite that line is fitted with a tail from each face, which falls to 31% a plane, so its field is the one that the middle would have without the faces' distortions. These ideal interfaces miss our marks against measured ones, which are rough, oxidised and full of defects. Our 52 barriers with HSE06's edges are a mean of 0.6 eV (28%) off, counting three that we couldn't calculate as wholly wrong, and their changes between electrodes 0.47 eV (94%), with 71% of signs right. In GaN the Fermi level always came out too near the valence band, by up to 1.2 eV. In our own tests, HSE06 in the whole stack differed from its edges alone by a mean of 0.15 eV, and by up to 0.7 (25%). An electrode twice as thick moved two stacks' barriers by up to 0.07 eV (3%), and Quantum ESPRESSO matched VASP's PBEsol barriers to a mean of 0.01 eV (under 1%). Faces of nearly the same energy can have very different barriers, and the search can miss a lower one. Between HfO₂, Hf₀.₅Zr₀.₅O₂ and ZrO₂ on one electrode, beyond the usual shift between those films, 30% of the barriers differed by over 0.25 eV (14% of their mean), and the worst by 2.5 eV, which can reverse the change on switching. So such a difference may come from the face that was found, and not from the film or electrode."], "members": [{"member": "Pt(001)", "note": "Its cell has 14 Å², with an electrode strained by up to 3%.", "r²SCAN+rVV10": 1.55, "PBEsol": 1.32, "LDA": 1.27, "RPBE": 1.36, "TASK": 1.88}, {"member": "RuO₂-ended SrRuO₃(001)", "note": "Its cell has 14 Å², with an electrode strained by up to 3%. It has doubts on the k-mesh and spin. ", "r²SCAN+rVV10": 1.56, "PBEsol": 1.22, "LDA": 1.17, "RPBE": 1.3, "TASK": 1.87}], "agreement": {"margin": 0.05, "all methods": {"on_each_member's_sign": {"agree": 2, "disagree": 0}, "on_each_pair's_order": {"agree": 0, "disagree": 0}}, "PBEsol against r²SCAN+rVV10": {"on_each_member's_sign": {"agree": 2, "disagree": 0}, "on_each_pair's_order": {"agree": 0, "disagree": 0}, "mean_difference": -0.285, "mean_absolute_difference_as_percent_of_the_mean_size": 18.3, "mean_absolute_difference_in_changes_between_members_as_percent_of_their_mean_size": null}, "LDA against r²SCAN+rVV10": {"on_each_member's_sign": {"agree": 2, "disagree": 0}, "on_each_pair's_order": {"agree": 0, "disagree": 0}, "mean_difference": -0.335, "mean_absolute_difference_as_percent_of_the_mean_size": 21.5, "mean_absolute_difference_in_changes_between_members_as_percent_of_their_mean_size": null}, "RPBE against r²SCAN+rVV10": {"on_each_member's_sign": {"agree": 2, "disagree": 0}, "on_each_pair's_order": {"agree": 0, "disagree": 0}, "mean_difference": -0.225, "mean_absolute_difference_as_percent_of_the_mean_size": 14.5, "mean_absolute_difference_in_changes_between_members_as_percent_of_their_mean_size": null}, "TASK against r²SCAN+rVV10": {"on_each_member's_sign": {"agree": 2, "disagree": 0}, "on_each_pair's_order": {"agree": 0, "disagree": 0}, "mean_difference": 0.32, "mean_absolute_difference_as_percent_of_the_mean_size": 20.6, "mean_absolute_difference_in_changes_between_members_as_percent_of_their_mean_size": null}}}, {"quantity": "the upward polarisation in the film's middle, as a share of the bulk's at the same strain, after relaxing from the upward state", "methods_and_checks": ["Each is a shorted, periodic stack at 0 K, relaxed in r²SCAN+rVV10 in VASP from one domain, with interfaces that the learned potential PET-MAD proposed. The other methods are single points on that structure. The electrodes are strained onto the film, by amounts and in cells that can differ between members. An alloy is one ordered arrangement. A stack with an electrode of pure Fe, Co or Ni has collinear spin, and any other has no spin, even if it's magnetic. The barriers' changes on switching also miss our mark. Eight are a mean of 0.7 eV (130%) from measured ones, which is worse than guessing no change. SrRuO₃'s screening length on BaTiO₃ is 2.1 and 3.4 times two measured ones. An electrode twice as thick moved two stacks' changes by 0.05 eV (14 and 10%). Faces of nearly the same energy can have very different barriers, and the search can miss a lower one. Between HfO₂, Hf₀.₅Zr₀.₅O₂ and ZrO₂ on one electrode, beyond the usual shift between those films, 30% of the barriers differed by over 0.25 eV (14% of their mean), and the worst by 2.5 eV, which can reverse the change on switching. So such a difference may come from the face that was found, and not from the film or electrode."], "members": [{"member": "Pt(001)", "note": "Its cell has 14 Å², with an electrode strained by up to 3%.", "r²SCAN+rVV10": 0.96}, {"member": "RuO₂-ended SrRuO₃(001)", "note": "Its cell has 14 Å², with an electrode strained by up to 3%. It has doubts on the k-mesh and spin. ", "r²SCAN+rVV10": 0.86}]}, {"quantity": "the top electrode's electron barrier with the polarisation pointing away from it, less that with it pointing towards it, in eV", "methods_and_checks": ["Each is a shorted, periodic stack at 0 K, relaxed in r²SCAN+rVV10 in VASP from one domain, with interfaces that the learned potential PET-MAD proposed. The other methods are single points on that structure. The electrodes are strained onto the film, by amounts and in cells that can differ between members. An alloy is one ordered arrangement. A stack with an electrode of pure Fe, Co or Ni has collinear spin, and any other has no spin, even if it's magnetic. A barrier is the distance from the Fermi level to the film's band edge, extrapolated to its outermost cations along the straight line of the electrostatic potential at its middle's atoms, whose slope is the field. In a polar (001) fluorite that line is fitted with a tail from each face, which falls to 31% a plane, so its field is the one that the middle would have without the faces' distortions. A cubic electrode on a perovskite starts from one registry in both polarities, and otherwise each polarity has its own lowest interfaces. A change in their bonding can outweigh the imperfect screening, and reverse the sign. The barriers' changes on switching also miss our mark. Eight are a mean of 0.7 eV (130%) from measured ones, which is worse than guessing no change. SrRuO₃'s screening length on BaTiO₃ is 2.1 and 3.4 times two measured ones. An electrode twice as thick moved two stacks' changes by 0.05 eV (14 and 10%). Faces of nearly the same energy can have very different barriers, and the search can miss a lower one. Between HfO₂, Hf₀.₅Zr₀.₅O₂ and ZrO₂ on one electrode, beyond the usual shift between those films, 30% of the barriers differed by over 0.25 eV (14% of their mean), and the worst by 2.5 eV, which can reverse the change on switching. So such a difference may come from the face that was found, and not from the film or electrode."], "members": [{"member": "Pt(001)", "note": "Its cell has 14 Å², with an electrode strained by up to 3%.", "r²SCAN+rVV10": 0.66, "PBEsol": 0.59, "LDA": 0.62, "RPBE": 0.64, "TASK": 0.83}, {"member": "RuO₂-ended SrRuO₃(001)", "note": "Its cell has 14 Å², with an electrode strained by up to 3%. It has doubts on the k-mesh and spin. "}]}, {"quantity": "the top electrode's effective screening length, in Å", "methods_and_checks": ["Each is a shorted, periodic stack at 0 K, relaxed in r²SCAN+rVV10 in VASP from one domain, with interfaces that the learned potential PET-MAD proposed. The other methods are single points on that structure. The electrodes are strained onto the film, by amounts and in cells that can differ between members. An alloy is one ordered arrangement. A stack with an electrode of pure Fe, Co or Ni has collinear spin, and any other has no spin, even if it's magnetic. A barrier is the distance from the Fermi level to the film's band edge, extrapolated to its outermost cations along the straight line of the electrostatic potential at its middle's atoms, whose slope is the field. In a polar (001) fluorite that line is fitted with a tail from each face, which falls to 31% a plane, so its field is the one that the middle would have without the faces' distortions. The effective screening length is ε₀ times the barrier's change on switching, over the displacement field's. A cubic electrode on a perovskite starts from one registry in both polarities, and otherwise each polarity has its own lowest interfaces. A change in their bonding can outweigh the imperfect screening, and reverse the sign. The barriers' changes on switching also miss our mark. Eight are a mean of 0.7 eV (130%) from measured ones, which is worse than guessing no change. SrRuO₃'s screening length on BaTiO₃ is 2.1 and 3.4 times two measured ones. An electrode twice as thick moved two stacks' changes by 0.05 eV (14 and 10%). Faces of nearly the same energy can have very different barriers, and the search can miss a lower one. Between HfO₂, Hf₀.₅Zr₀.₅O₂ and ZrO₂ on one electrode, beyond the usual shift between those films, 30% of the barriers differed by over 0.25 eV (14% of their mean), and the worst by 2.5 eV, which can reverse the change on switching. So such a difference may come from the face that was found, and not from the film or electrode."], "members": [{"member": "Pt(001)", "note": "Its cell has 14 Å², with an electrode strained by up to 3%.", "r²SCAN+rVV10": 0.028}, {"member": "RuO₂-ended SrRuO₃(001)", "note": "Its cell has 14 Å², with an electrode strained by up to 3%. It has doubts on the k-mesh and spin. "}]}, {"quantity": "the field along the polarisation, in MV/cm", "methods_and_checks": ["Each is a shorted, periodic stack at 0 K, relaxed in r²SCAN+rVV10 in VASP from one domain, with interfaces that the learned potential PET-MAD proposed. The other methods are single points on that structure. The electrodes are strained onto the film, by amounts and in cells that can differ between members. An alloy is one ordered arrangement. A stack with an electrode of pure Fe, Co or Ni has collinear spin, and any other has no spin, even if it's magnetic. A barrier is the distance from the Fermi level to the film's band edge, extrapolated to its outermost cations along the straight line of the electrostatic potential at its middle's atoms, whose slope is the field. In a polar (001) fluorite that line is fitted with a tail from each face, which falls to 31% a plane, so its field is the one that the middle would have without the faces' distortions. A cubic electrode on a perovskite starts from one registry in both polarities, and otherwise each polarity has its own lowest interfaces. A change in their bonding can outweigh the imperfect screening, and reverse the sign. The barriers' changes on switching also miss our mark. Eight are a mean of 0.7 eV (130%) from measured ones, which is worse than guessing no change. SrRuO₃'s screening length on BaTiO₃ is 2.1 and 3.4 times two measured ones. An electrode twice as thick moved two stacks' changes by 0.05 eV (14 and 10%). Faces of nearly the same energy can have very different barriers, and the search can miss a lower one. Between HfO₂, Hf₀.₅Zr₀.₅O₂ and ZrO₂ on one electrode, beyond the usual shift between those films, 30% of the barriers differed by over 0.25 eV (14% of their mean), and the worst by 2.5 eV, which can reverse the change on switching. So such a difference may come from the face that was found, and not from the film or electrode."], "members": [{"member": "Pt(001)", "note": "Its cell has 14 Å², with an electrode strained by up to 3%.", "r²SCAN+rVV10": -1.86, "PBEsol": -1.68, "LDA": -1.75, "RPBE": -1.8, "TASK": -2.35}, {"member": "RuO₂-ended SrRuO₃(001)", "note": "Its cell has 14 Å², with an electrode strained by up to 3%. It has doubts on the k-mesh and spin. "}]}]}